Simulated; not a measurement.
{"formula": "Co2Ta9S6", "space_group": "P-62m", "property": "pair of antisites", "of": {"defect": "Co and Ta on each other's sites", "charge": 0}, "method": {"name": "r²SCAN supercell, relaxed in a fixed cell", "program": "dft", "known_error": "It wasn't checked against measurement; in our tests larger cells changed it by up to 0.52 eV, and may change it by more where the two atoms aren't neighbours or leave their sites."}, "notes": ["An element's sites are numbered in the order in which the structure lists them.", "The values leave out spin–orbit coupling.", "The remaining notes are on the crystal's structure and ground state.", "A measured crystal that otherwise matches it is reported with a distortion to a lower symmetry, which the calculated one lacks.", "r²SCAN can give a metal moments that are too large, or that the real one lacks, and can choose the wrong order."], "caution": "Some of these results are doubtful; see the notes after them.", "structure": {"cell": {"a": 10.224, "c": 3.346}, "sites": [["Co", "2c", "1/3", "2/3", 0], ["Ta", "3f", 0.4556, 0, 0], ["Ta", "6k", 0.2002, 0.737, 0.5], ["S", "3f", 0.7037, 0, 0], ["S", "3g", 0.2728, 0, 0.5]], "relaxed_in": "r²SCAN", "starting_structure": "a calculated one from the Materials Project"}, "values": {"energy_to_exchange_two_nearby_atoms_eV": null}, "ground_state": {"method": "r²SCAN", "program": "dft", "energy_above_hull_meV_per_atom": 0, "magnetic_order": "antiferromagnetic"}, "notes_on_the_results": {"notes": ["Those differ slightly, which adds to the error of any difference between the runs, and can by itself fail a check.", "Its energy isn't settled. A pair that lies 0.52 eV above the cheapest fails a check. It changes the moments of atoms over 5.1 Å away by up to 0.6 μB, so the supercell has left the crystal's magnetic state. In a supercell of 68 atoms that repeats every 10.8 Å, the calculation gave 3.61 eV for the exchange of Co–Ta2 (2.48 Å). The cell's net moment changed by 0.57 μB. A lone swap's energy in this crystal may be very different, so nothing here counts as a value.", "The remaining notes are on the crystal's structure and ground state.", "In its magnetic order, a distortion shifts atoms by up to 0.01 Å, which is averaged out in the structure that is given."]}, "run_times": {"this_property": ["The learned potential PET-OMat, relaxations of a supercell with an antisite pair, 2 runs (68 atoms): 43 s (5 defect positions) and 47 s (6 defect positions) on 16 vCPUs (AMD EPYC).", "r²SCAN relaxation in a fixed cell, 9 runs (68 atoms, 16 k-points, spin-polarised): from 3.4 min (7 steps) to 7.5 min (8 steps) on 16 vCPUs (AMD EPYC), summing to 45 min.", "r²SCAN single point, 32 runs (spin-polarised): from 53 s (34 atoms, 32 k-points) to 21 min (68 atoms, 144 k-points) on 16 vCPUs (AMD EPYC), summing to 2.7 h.", "r²SCAN relaxation in a fixed cell (68 atoms, 16 k-points, spin-polarised, 22 steps): 2.4 h on 16 vCPUs (AMD EPYC).", "r²SCAN relaxation in a fixed cell (68 atoms, 16 k-points, spin-polarised, 12 steps): 2.8 h on 32 vCPUs (AMD EPYC).", "r²SCAN relaxation in a fixed cell, with its SCF unconverged (68 atoms, 16 k-points, spin-polarised, 3 steps): 59 min on 16 vCPUs (AMD EPYC).", "Together these used 200 vCPU-hours.", "Its runs, timed or not, include those on the perfect crystal."]}}